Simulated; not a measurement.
{"formula": "Ba2TiSi2O8", "space_group": "P4bm", "property": "band gap", "method": {"name": "HSE06, without phonons or spin–orbit coupling, but for the values that name the coupling", "program": "dft", "known_error": "In our tests on 35 oxides of early transition metals to which it gave over 4 eV, HSE06's gap was always wider than the measured one, mostly an edge of absorption, by 1.0 eV on average."}, "notes": ["HSE06's band edges were sought on its k-mesh, at points where the ground state's bands lie at or near their edges, and where its own levels pointed to a narrower gap. So a place that symmetry doesn't fix is usually taken from those bands, and is only rough.", "Coordinates of k are in the reciprocal axes of the conventional cell."], "structure": {"cell": {"a": 8.552, "c": 5.214}, "sites": [["Ba", "4c", 0.1731, 0.6731, 0], ["Ti", "2a", 0, 0, 0.4595], ["Si", "4c", 0.3719, 0.8719, 0.483], ["O", "2a", 0, 0, 0.7832], ["O", "2b", 0.5, 0, 0.3673], ["O", "4c", 0.3736, 0.8736, 0.7883], ["O", "8d", 0.0772, 0.2073, 0.3516]], "relaxed_in": "r²SCAN", "starting_structure": "a measured one from the Crystallography Open Database"}, "values": {"band_gap_eV": 5.85, "gap_type": "indirect", "valence_top_at": "near k = (0.25, 0.25, 0)", "conduction_bottom_at": "Γ", "least_direct_gap_eV": 5.92, "least_direct_gap_at": "near k = (0.17, 0.17, 0)", "band_gap_with_spin_orbit_eV": 5.85}, "ground_state": {"method": "r²SCAN", "program": "dft", "energy_above_hull_meV_per_atom": 0, "band_gap_eV": 4.39, "magnetic_order": "none"}, "notes_on_the_results": {"notes": ["At their nearest, the two edges' k-points lie 0.26 Å⁻¹ apart.", "Spin–orbit coupling doesn't change the gap in r²SCAN on this structure, and so is taken not to change HSE06's."]}, "run_times": {"this_property": ["HSE06 single point with band energies (26 atoms, 16 k-points, bands at 5 k-points): 2.0 min on 16 vCPUs (AMD EPYC).", "r²SCAN+SOC single point with band energies (26 atoms, 24 k-points, with a search for the band edges): 7.1 min on 16 vCPUs (AMD EPYC).", "Together these used 2.4 vCPU-hours.", "Of these, the runs added for a study of the band edges with spin–orbit coupling used 1.9 vCPU-hours."]}}